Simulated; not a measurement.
{"formula": "La2Ir2Si2B", "space_group": "C2/m", "property": "optical response and colour of a metal", "method": {"name": "r²SCAN", "program": "dft", "known_error": "In our tests on 21 metals, its reflectance near 633 nm missed the measured one by 4 percentage points in the median, but by 19 to 28 in copper, TiN and AuAl₂, and in an earlier test by 38 in VN."}, "notes": ["The spectrum is that of independent particles, without local fields or spin–orbit coupling. The free electrons' damping isn't calculated, but taken as 0.1 eV. The transitions between bands are smeared by 0.1 eV, and their lifetimes, which would smooth peaks and dips, are left out.", "A reflectance is a flat surface's at normal incidence, and the colour is that of its mirror reflection in daylight. They and ε are means over polarisations. The film is free-standing and has that mean ε, and the sunlight is AM1.5G. The sphere is far smaller than the wavelength, and a value for a range is a mean over photon energy.", "r²SCAN misplaces the f levels of La, so the transitions from or to them are unreliable.", "The lowest plasmon is taken as the first energy at which ε₁ rises through zero with an ε₂ under 2, or under 5 if that zero is sharp. The strongest peak of energy loss can lie far higher. Over 8 eV ε₁ often grazes zero, so the plasmon can be many eV wide, and another zero could have counted. Its energy hasn't been tested against measurement."], "structure": {"cell": {"a": 11.396, "b": 4.182, "c": 7.284, "beta": 127.86}, "sites": [["La", "4i", 0.4352, 0, 0.6856], ["Ir", "4i", 0.1986, 0, 0.0816], ["Si", "4i", 0.1819, 0, 0.7347], ["B", "2a", 0, 0, 0]], "relaxed_in": "r²SCAN", "starting_structure": "a calculated one from the Alexandria database"}, "values": {"unscreened_plasma_energy_of_free_electrons_eV": 2.62, "least_unscreened_plasma_energy_over_polarisations_eV": 1.74, "polarisation_of_plasmon_and_onset": "in the direction in which the crystal conducts best", "lowest_plasmon_eV": 14.99, "interband_onset_eV": null, "reflectance_percent": {"450 nm": 44, "550 nm": 43, "633 nm": 44, "650 nm": 44}, "permittivity_at_633_nm": {"ε1": 7.4, "ε2": 14}, "interband_ε2": {"0.5 eV": 42, "0.75 eV": 28, "1 eV": 20, "1.25 eV": 15, "1.5 eV": 16, "2 eV": 14, "3 eV": 11, "5 eV": 9.9}, "colour_CIELAB": {"L*": 72, "a*": -1, "b*": 0, "C*": 1}, "sunlight_absorbed_by_an_opaque_piece_percent": 53, "daylight_through_a_10_nm_film_percent": 29, "width_of_hyperbolic_range_eV": 0.0, "absorption_of_a_small_sphere_in_water_um2_per_um3": {"400 to 700 nm": 14, "700 to 1350 nm": 5.8}, "mean_interband_ε2_from_800_to_2500_nm": 23}, "ground_state": {"method": "r²SCAN", "program": "dft", "energy_above_hull_meV_per_atom": 18, "magnetic_order": "none"}, "notes_on_the_results": {"notes": ["The free electrons' plasma energy is 2.62 eV (3.3 along b, 2.6 at 49° from a and 1.7 at 11° from c). The plasmon is given for light polarised in the direction in which the crystal conducts best. That polarisation's ε₁ first rises through zero at 1.04 eV, but with an ε₂ of 11 that is too damped to count as a plasmon. The lowest zero that is sharp, or has little loss, is the plasmon at 14.99 eV.", "Up to 8 eV, the mean ε₂ of the transitions between bands has a local peak of 42 at 0.5 eV. For light polarised in the direction in which the crystal conducts best, the ε₂ of the transitions between bands is already over 1 at 0.3 eV, the lowest energy that is looked at, so no onset is given. A clear window, in which it stays under 1 just above the plasmon, is looked for only where the plasmon lies under 5 eV.", "At 633 nm, depending on the polarisation, the reflectance runs from 42 to 46%, a contrast of 4 points.", "The absorption of a small sphere of it in water has no strong, clear peak between 0.5 and 5 eV, but rises to 44 μm² per μm³ by 5 eV. The sphere's plasmon needs ε₁ near −3.5 and a small ε₂.", "From 5.20 eV to 6.29 eV, ε₁ is negative for one polarisation and positive for another, and that is the widest of several such stretches. But to count as hyperbolic it has to be larger in size than ε₂ in both, and no such range is 0.05 eV wide. Within that stretch it comes nearest at 5.69 eV, where ε is −0.67 + 9.7i along b and 0.55 + 8.1i perpendicular to the ab plane."]}, "run_times": {"this_property": ["r²SCAN single point with independent-particle optics (7 atoms, 450 k-points, 109 bands, k·p interpolation between the k-points): 2.4 min on 4 vCPUs (AMD EPYC)."]}}